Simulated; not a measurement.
{"material": "amorphous Ge₃₀Te₅₀S₂₀", "nominal_atomic_percent": {"Ge": 30.0, "S": 20.0, "Te": 50.0}, "how_its_cells_were_made": "A learned potential (a NEP) cooled 6 melts of about 100 atoms (starting temperature 1200 K) at 0.7 K/ps, under 0.3 GPa, and another, PET-MAD, annealed them. VASP, in r²SCAN+rVV10 without spin, then relaxed each glass's atoms and volume at 0 K. The melts were cooled under a load, which was chosen to bring six trial glasses near their measured densities. So fast a quench leaves more disorder than a real glass has, and the composition may really crystallise or unmix.", "cells": 6, "density": {"method": "The volume that VASP's r²SCAN+rVV10 gave after the learned potential's quench.", "known_error": "It was about 4% under the measured density in 32 chalcogenide glasses and films.", "g_per_cm3": 4.77}, "thermal_conductivity": {"method": "Calculated by the harmonic theory of Allen and Feldman, in r²SCAN+rVV10 without spin, by our plane-wave PAW DFT code. That relaxed each cell's atoms again at its volume, to 0.003 eV/Å, and found its force constants by perturbation theory, at 300 eV and Γ. They were interpolated to 4×4×4 wavevectors, with the long-ranged forces of the Born charges. Those forces are left out in cell 3, where the filled and empty levels at that k-point, which may be a defect's, lie within 0.5 eV, and the levels there are smeared by 0.05 eV. A mode's diffusivity sums its couplings to the others by the heat flux, and we gave that sum's delta function a Gaussian's standard deviation of 0.37 to 0.39 meV, which is four spacings of the lower half of the modes. The modes have Bose–Einstein statistics, and the structure is frozen at every temperature. Anharmonicity, the long free paths of sound waves, any electrons' heat and a film's interfaces are left out.", "known_error": "It usually reads low, and it failed its check on changes. For about 35 chalcogenide glasses and films at room temperature, it gave a median of about 0.75 of the measured value, and 0.6 to 1.15 for eight in ten. Most bulk selenides read about 0.7, as did Ge₂Sb₂Te₅, the best-measured film, while one laboratory's films and two Te-rich glasses mostly read high. It followed the changes among bulk Ge–Ga–Se glasses, but among like tellurides it did worse than assuming none. Other temperatures are unchecked, and many such glasses soften or crystallise below 600 K.", "numerical_tests": "In tests on about ten chalcogenide cells, another k-point moved the value at 300 K by up to 4%, and the recommended 500 eV by about 1% at most. Leaving out the Born charges' forces lowered it by 2 to 6%. VASP's force constants, with our own sum, gave 7% more in one cell. Twice the atoms moved GeSe₂'s by −1 ± 3%.", "at_300_k_w_per_m_k": 0.127, "its_standard_error_over_the_cells": 0.002, "by_cell_at_300_k_w_per_m_k": {"1": 0.135, "2": 0.129, "3": 0.128, "4": 0.124, "5": 0.124, "6": 0.124}, "thermal_diffusivity_at_300_k_mm2_per_s": 0.104, "by_temperature_w_per_m_k": {"100 K": 0.117, "150 K": 0.123, "200 K": 0.125, "250 K": 0.126, "300 K": 0.127, "400 K": 0.128, "500 K": 0.128, "600 K": 0.128}}, "minimum_thermal_conductivity": {"method": "Cahill and Pohl's formula, for comparison, with the speeds of sound from Voigt's averages of VASP's r²SCAN+rVV10 elastic constants. For those a learned potential proposed how the ions follow a strain.", "known_error": "It reads high. For about 35 chalcogenides, the value at 300 K was a median 1.3 times the measured one, and 1.1 to 2.1 for eight in ten. Such cells' Young's moduli average about 14% under the measured ones, so the speeds are probably a little low.", "longitudinal_and_transverse_speeds_km_per_s": [2.32, 1.26], "at_300_k_w_per_m_k": 0.26, "at_high_temperature_w_per_m_k": 0.27}, "thermodynamics": {"method": "Our harmonic sums over the same r²SCAN+rVV10 modes of our DFT code, at constant volume.", "known_error": "They weren't checked against measurements. They leave out anharmonicity, expansion, the glass transition and the configurational entropy.", "heat_capacity_j_per_g_k": {"100 K": 0.192, "150 K": 0.225, "200 K": 0.242, "250 K": 0.251, "300 K": 0.257, "400 K": 0.263, "500 K": 0.266, "600 K": 0.267}, "vibrational_entropy_at_300_k_j_per_k_and_mole_of_atoms": 42.5, "zero_point_energy_mev_per_atom": 26.3}, "vibrations": {"method": "Our sums over the same harmonic r²SCAN+rVV10 modes and Allen–Feldman diffusivities of our DFT code, with the cells pooled. A participation ratio is 1 where all atoms share a mode's energy equally.", "known_error": "They weren't checked against measurements. In four cells of various glasses, VASP's wavenumbers agreed within about 5 cm⁻¹ (root mean square). So small a cell describes the lowest band poorly, and overstates a localised mode's participation ratio.", "columns": ["per cent of the modes", "their mean diffusivity in mm²/s", "per cent of the conductivity at 300 K", "their mean participation ratio at Γ", "per cent of the infrared intensity at Γ, by the Born charges of cells 1, 2, 4, 5 and 6"], "by_wavenumber_per_cm": {"0 to 50": [18.0, 0.273, 49.8, 0.37, 3.1], "50 to 100": [27.8, 0.131, 36.6, 0.38, 9.1], "100 to 150": [15.6, 0.05, 7.7, 0.22, 11.4], "150 to 200": [14.1, 0.024, 3.2, 0.13, 9.9], "200 to 250": [10.6, 0.015, 1.5, 0.07, 11.3], "250 to 300": [2.5, 0.009, 0.2, 0.03, 10.9], "300 to 350": [4.6, 0.009, 0.3, 0.04, 17.8], "350 to 400": [5.9, 0.013, 0.6, 0.05, 24.1], "400 to 450": [0.9, 0.003, 0.0, 0.04, 2.4]}}, "dielectric_response": {"method": "Perturbation theory in r²SCAN+rVV10 by our DFT code, on one shifted k-point, with the ions' part from the harmonic modes at Γ. One soft mode can dominate that part in a cell, so these are medians over cells 1, 2, 4, 5 and 6.", "known_error": "These weren't checked against measurements, and defect levels in a quenched cell's gap can inflate them. In 99 chalcogenide cells the electronic constant was a median 6% above that of a method in VASP, and the static one 9%. In cells 1, 2, 4, 5 and 6, the program warned that the k-points may be too few for this response.", "electronic_dielectric_constant": 11.6, "static_dielectric_constant": 21.4, "mean_born_charges_e": {"Ge": 2.31, "S": -2.05, "Te": -0.53}}, "run_times": ["r²SCAN+rVV10 relaxation, perturbation theory with a field and Allen–Feldman sums in our DFT code, 5 runs (100 atoms): 864 to 1,146 s each on 16 vCPUs (AMD EPYC).", "r²SCAN+rVV10 relaxation, perturbation theory and Allen–Feldman sums in our DFT code (100 atoms): 973 s on 16 vCPUs (AMD EPYC)."]}